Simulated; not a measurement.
{"material": "amorphous SiO₂/largely crystalline HfO₂ with an oxide layer of Pm, at 3.6×10¹⁴ cations/cm²", "family": "thinner and thicker dipole layers between amorphous silica and largely crystalline hafnia", "design": {"dopant": "Pm", "codopant": null, "share": 50, "cations": 4}, "added_cations_1e14_per_cm2": {"Pm": 3.63}, "method": "Learned potentials made this structure. NEP89 quenched the two films, and PET-MAD relaxed them, and then, with every mass set to 25 u, melted the middle of the stack at 5000 K, held it at 3200 K for 4.5 ps, cooled it to 1400 K in 9 ps and then to 100 K, and relaxed it. r²SCAN in our DFT code at 500 eV (PAW, Γ point, dipole correction) then relaxed it for up to 12 steps, towards 0.12 eV/Å. Atoms tagged 0 stayed where the potentials put them, and those tagged 2 moved as one body. The undoped stacks' and crystalline oxides' values were calculated beforehand in our DFT code, with the same PAW files. A threshold shift is the vacuum step of a blank, which is the same stack with a layer of HfO₂, less this stack's. The learned potential is poor for open 4f shells, so it melted La in place of Pm, and only the DFT relaxation tells the two apart. There Pm is trivalent, with its 4f electrons held in the core, so their levels are left out of the gap. The blank's layer has as many cations as this one. What HSE06 adds to the blank is taken from a blank with eight. No cell was tested for whether bonds still join the silica to the hafnia.", "check_against_measurements": "At this dose the method failed its check. With La, Al and Y, mean shifts from the blank were 0.165 V off, where predicting no shift gives 0.166, though the three came out in the measured order. From the stack with no layer, which wasn't the check's zero, they were 0.05 V off. The measured values were interpolated or scaled from other doses, and the other elements and quantities are unchecked at this one. No measured shift was compared for Pm.", "limits": "There is no silicon channel, gate metal or fixed charge, and the layer was put at the interface by hand. The potentials have no explicit long-range electrostatics. PET-MAD's energies favour large dipoles more than r²SCAN's do, so it probably exaggerates differences between layers. The slab's free faces can set its gap. The melt's height is fixed by an assumed volume for each oxide, which the added thickness mostly repeats.", "note": "This is one small glass. Its step scatters from glass to glass by 0.6 to 1.2 V, depending on the layer, so only the mean of many is a prediction. A state's shares are as our DFT code divides it among the atoms, and another division would give other shares.", "caution": "Some of these results are doubtful; see the notes after them.", "zero_of_the_shifts": "The blank only adds HfO₂ to HfO₂, which should shift nothing, yet its vacuum step lies 0.21 ± 0.05 V from that of the stack with no layer, for an unknown cause. So the zero of these shifts is unsure by about that much, and those from the blank were mostly more negative than the measured ones.", "threshold_shift_of_all_cells_V": {"mean": -0.421, "standard_error": 0.082, "cells": 128, "mean_from_the_stack_with_no_layer": -0.207}, "r2SCAN": {"vacuum_step_hafnia_less_silica_eV": 0.683, "slab_gap_eV": 3.095, "highest_filled_state_shares": {"O": 0.95, "Si": 0.0, "Hf": 0.04, "Pm": 0.0}, "lowest_empty_state_shares": {"O": 0.6, "Si": 0.39, "Hf": 0.0, "Pm": 0.0}, "threshold_shift_V": -2.279, "largest_force_left_eV_per_angstrom": 0.107, "dopants": {"Pm": {"effective_coordination_number": 5.02, "oxygen_bond_angstrom": 2.33, "share_of_its_oxygens_on_Si": 0.44, "share_of_its_oxygens_on_Hf": 0.72}}, "Si_O_Si_bridges": 43, "oxygens_on_one_Si": 10, "O_O_bonds": 0}, "structure_from_the_learned_potentials": {"cell_angstrom": [10.5, 10.5, 28.0], "elements": "O O Si O O O O O O Si Si O Si Si Si O O O Si O O O Si O O O Si Si O O Si O O O Si O Si O O Si O O O O O Si O Si O Si Si O O Si Si Si O O O O O Si O O O O Si Si O O O O Hf O O Hf Hf O O Hf O O O Hf O O O O O O O O O Hf O O O Hf Hf O O Hf O Hf O O Hf O Hf O Hf O O O Hf O Hf Hf O O O O O Hf Hf O Hf Hf Hf Hf O O O O O O Hf O O O O Hf O O O O Pm Pm Pm O O O Pm O", "tags": "0111101110000010111110111110000101101110001000100110001101101110110101012112212111112221121122221122211112222121211112222211211211111122112222221111111111", "positions_angstrom": [[4.499, 5.243, 8.113], [1.853, 1.864, 9.55], [6.225, 3.663, 11.561], [5.503, 9.146, 14.77], [6.434, 10.447, 12.47], [5.368, 9.921, 7.943], [7.312, 5.242, 17.24], [8.403, 0.224, 10.71], [1.071, 5.832, 10.972], [0.792, 3.009, 8.764], [7.914, 2.068, 6.489], [8.447, 5.785, 8.622], [2.76, 0.124, 5.749], [0.438, 2.083, 5.979], [7.867, 6.944, 9.572], [2.792, 8.955, 5.335], [4.793, 3.062, 11.936], [8.626, 8.394, 9.417], [4.384, 6.591, 12.207], [8.131, 6.427, 11.068], [0.36, 9.952, 9.868], [0.823, 3.657, 5.594], [5.4, 10.472, 13.851], [5.978, 0.913, 9.953], [0.205, 7.216, 13.631], [10.294, 4.326, 12.755], [3.563, 3.711, 12.834], [3.788, 9.513, 8.136], [1.086, 4.467, 8.045], [6.609, 2.054, 5.484], [2.963, 7.455, 6.166], [6.262, 6.981, 9.259], [4.731, 3.863, 5.859], [3.922, 0.11, 13.192], [5.195, 5.751, 9.506], [4.02, 1.155, 5.33], [7.314, 6.252, 12.446], [3.55, 3.066, 14.257], [6.957, 4.667, 12.649], [8.201, 5.135, 7.166], [9.337, 1.757, 5.736], [6.716, 5.608, 6.596], [2.209, 3.644, 11.925], [8.079, 3.522, 7.193], [2.84, 0.066, 7.368], [6.01, 0.874, 8.359], [6.039, 4.505, 10.171], [5.057, 2.26, 6.017], [9.622, 5.495, 6.395], [0.771, 4.32, 11.473], [6.971, 0.804, 11.228], [3.342, 8.028, 7.643], [1.396, 0.926, 5.289], [5.08, 5.308, 6.584], [1.808, 0.365, 10.11], [9.401, 8.159, 13.379], [7.493, 1.018, 7.68], [1.627, 1.214, 14.351], [4.088, 5.253, 13.017], [1.676, 6.366, 6.183], [4.109, 6.325, 10.58], [2.338, 0.213, 13.295], [0.085, 3.486, 10.161], [4.261, 6.503, 5.786], [3.036, 9.793, 9.643], [3.376, 7.676, 12.771], [0.707, 5.04, 6.532], [9.364, 9.479, 10.406], [0.707, 1.94, 7.561], [5.926, 7.052, 12.341], [5.08, 1.998, 7.63], [7.252, 2.379, 11.618], [9.148, 4.762, 21.172], [9.657, 8.648, 11.79], [0.365, 3.546, 17.6], [3.896, 2.175, 22.278], [7.396, 2.176, 22.28], [2.199, 4.955, 19.076], [5.645, 6.124, 22.653], [0.467, 9.028, 18.237], [3.936, 10.441, 16.848], [7.155, 10.427, 16.861], [0.61, 0.451, 17.188], [8.892, 3.876, 17.105], [0.392, 8.898, 20.896], [9.149, 3.32, 22.702], [3.896, 8.898, 20.893], [3.959, 4.751, 16.979], [7.168, 2.718, 16.74], [3.9, 6.176, 20.694], [1.627, 5.208, 15.049], [9.453, 10.227, 19.06], [7.39, 8.897, 20.895], [9.141, 10.01, 21.18], [7.394, 6.178, 20.694], [9.142, 0.876, 22.652], [2.354, 2.167, 18.359], [0.414, 5.755, 18.436], [5.644, 10.014, 21.182], [7.401, 3.648, 20.886], [2.145, 3.317, 22.696], [0.322, 1.68, 18.692], [5.605, 10.234, 19.031], [3.686, 6.216, 18.457], [9.11, 4.932, 19.073], [0.397, 6.178, 20.693], [5.649, 4.764, 21.171], [5.645, 0.879, 22.659], [0.393, 7.421, 22.282], [9.585, 7.486, 18.598], [3.895, 7.422, 22.282], [5.371, 2.251, 18.467], [9.14, 8.566, 22.707], [5.515, 5.195, 19.076], [0.208, 10.451, 15.247], [1.781, 7.282, 18.212], [7.747, 6.632, 18.662], [0.395, 2.175, 22.276], [2.144, 6.122, 22.649], [3.899, 3.646, 20.884], [2.144, 0.875, 22.649], [0.392, 0.927, 20.693], [9.187, 9.474, 14.224], [10.259, 5.381, 14.536], [7.391, 7.422, 22.284], [1.612, 9.346, 13.801], [5.705, 3.98, 17.496], [2.144, 10.009, 21.177], [7.182, 1.109, 18.365], [5.542, 9.214, 16.835], [6.505, 7.876, 17.99], [8.888, 2.272, 18.539], [2.097, 10.033, 19.119], [10.024, 5.744, 16.599], [3.902, 0.927, 20.695], [2.144, 8.565, 22.705], [3.76, 0.8, 18.59], [0.634, 8.675, 16.254], [7.392, 0.928, 20.696], [0.397, 3.647, 20.882], [5.642, 8.569, 22.711], [2.148, 4.761, 21.171], [9.145, 6.124, 22.651], [5.647, 3.322, 22.697], [4.1, 7.55, 16.971], [8.804, 4.124, 15.074], [2.462, 7.53, 15.32], [1.56, 7.859, 11.472], [7.83, 2.152, 14.372], [8.251, 6.96, 13.565], [5.805, 1.299, 14.606], [1.85, 0.354, 11.724], [2.25, 3.068, 16.053], [9.617, 1.558, 15.411]]}, "structure_after_r2SCAN": {"cell_angstrom": [10.5, 10.5, 28.0], "elements": "O O Si O O O O O O Si Si O Si Si Si O O O Si O O O Si O O O Si Si O O Si O O O Si O Si O O Si O O O O O Si O Si O Si Si O O Si Si Si O O O O O Si O O O O Si Si O O O O Hf O O Hf Hf O O Hf O O O Hf O O O O O O O O O Hf O O O Hf Hf O O Hf O Hf O O Hf O Hf O Hf O O O Hf O Hf Hf O O O O O Hf Hf O Hf Hf Hf Hf O O O O O O Hf O O O O Hf O O O O Pm Pm Pm O O O Pm O", "tags": "0111101110000010111110111110000101101110001000100110001101101110110101012112212111112221121122221122211112222121211112222211211211111122112222221111111111", "positions_angstrom": [[4.499, 5.243, 8.113], [1.844, 1.874, 9.538], [6.302, 3.692, 11.441], [5.623, 9.132, 14.594], [6.55, 10.562, 12.453], [5.368, 9.921, 7.943], [7.38, 5.04, 17.004], [8.466, 0.231, 10.623], [1.019, 6.032, 10.79], [0.792, 3.009, 8.764], [7.914, 2.068, 6.489], [8.447, 5.785, 8.622], [2.76, 0.124, 5.749], [0.438, 2.083, 5.979], [7.866, 6.984, 9.523], [2.792, 8.955, 5.335], [4.87, 3.028, 11.699], [8.647, 8.416, 9.32], [4.414, 6.573, 12.21], [8.09, 6.51, 11.034], [0.416, 9.933, 9.821], [0.823, 3.657, 5.594], [5.448, 10.51, 13.794], [6.008, 0.914, 9.943], [0.276, 7.253, 13.502], [10.461, 4.418, 12.624], [3.594, 3.698, 12.521], [3.788, 9.513, 8.136], [1.086, 4.467, 8.045], [6.609, 2.054, 5.484], [2.963, 7.455, 6.166], [6.269, 7.045, 9.169], [4.731, 3.863, 5.859], [3.978, 0.088, 13.086], [5.226, 5.806, 9.474], [4.02, 1.155, 5.33], [7.322, 6.26, 12.426], [3.368, 2.929, 13.848], [6.998, 4.665, 12.575], [8.201, 5.135, 7.166], [9.337, 1.757, 5.736], [6.716, 5.608, 6.596], [2.329, 3.86, 11.512], [8.079, 3.522, 7.193], [2.84, 0.066, 7.368], [6.01, 0.874, 8.359], [6.137, 4.58, 10.08], [5.057, 2.26, 6.017], [9.622, 5.495, 6.395], [0.826, 4.504, 11.28], [7.061, 0.848, 11.168], [3.342, 8.028, 7.643], [1.396, 0.926, 5.289], [5.08, 5.308, 6.584], [1.827, 0.376, 10.1], [9.437, 8.148, 13.271], [7.493, 1.018, 7.68], [1.692, 1.187, 14.395], [4.242, 5.153, 12.893], [1.676, 6.366, 6.183], [4.171, 6.389, 10.564], [2.404, 0.255, 13.278], [0.056, 3.548, 10.1], [4.261, 6.503, 5.786], [3.064, 9.807, 9.641], [3.34, 7.553, 12.83], [0.707, 5.04, 6.532], [9.41, 9.467, 10.321], [0.707, 1.94, 7.561], [5.942, 7.075, 12.396], [5.08, 1.998, 7.63], [7.366, 2.432, 11.5], [9.23, 4.647, 20.889], [9.701, 8.616, 11.682], [0.512, 3.518, 17.282], [3.978, 2.061, 21.995], [7.478, 2.062, 21.997], [2.296, 4.878, 18.781], [5.727, 6.01, 22.37], [0.446, 8.975, 18.057], [3.979, 10.178, 16.621], [7.309, 10.177, 16.645], [0.535, 0.395, 17.058], [8.991, 3.734, 16.847], [0.474, 8.784, 20.613], [9.231, 3.205, 22.419], [3.978, 8.783, 20.61], [4.098, 4.539, 16.693], [7.316, 2.542, 16.49], [3.982, 6.062, 20.411], [1.679, 5.313, 14.988], [9.294, 10.053, 18.808], [7.472, 8.782, 20.612], [9.223, 9.896, 20.896], [7.476, 6.063, 20.411], [9.224, 0.762, 22.369], [2.553, 2.09, 17.922], [0.502, 5.706, 18.175], [5.726, 9.9, 20.899], [7.482, 3.533, 20.603], [2.227, 3.203, 22.412], [0.566, 1.74, 18.453], [5.696, 10.051, 18.735], [3.834, 6.057, 18.164], [9.218, 4.796, 18.805], [0.478, 6.064, 20.41], [5.731, 4.65, 20.888], [5.727, 0.765, 22.376], [0.475, 7.306, 21.999], [9.644, 7.381, 18.403], [3.976, 7.308, 21.999], [5.545, 2.039, 18.248], [9.222, 8.451, 22.424], [5.58, 5.008, 18.804], [0.183, 10.454, 15.123], [1.844, 7.223, 17.859], [7.839, 6.458, 18.387], [0.476, 2.06, 21.993], [2.226, 6.008, 22.366], [3.98, 3.532, 20.601], [2.226, 0.761, 22.366], [0.474, 0.813, 20.41], [9.19, 9.475, 14.06], [10.294, 5.411, 14.398], [7.473, 7.307, 22.0], [1.663, 9.361, 13.7], [5.814, 3.739, 17.272], [2.226, 9.895, 20.894], [7.457, 0.85, 18.144], [5.64, 9.036, 16.662], [6.467, 7.624, 17.839], [9.085, 2.158, 18.275], [2.144, 9.996, 18.844], [9.962, 5.706, 16.405], [3.984, 0.813, 20.412], [2.226, 8.45, 22.422], [3.898, 0.662, 18.298], [0.53, 8.635, 16.084], [7.474, 0.813, 20.413], [0.478, 3.533, 20.599], [5.723, 8.454, 22.428], [2.23, 4.647, 20.888], [9.227, 6.01, 22.368], [5.729, 3.207, 22.414], [4.182, 7.354, 16.658], [8.888, 4.058, 14.809], [2.405, 7.568, 15.28], [1.584, 7.976, 11.566], [7.803, 2.163, 14.216], [8.336, 6.91, 13.52], [5.769, 1.357, 14.56], [1.858, 0.396, 11.708], [2.389, 3.219, 15.818], [9.568, 1.52, 15.213]]}, "notes_on_the_results": {"known_limit": "Where our DFT code holds a lanthanide's 4f shell in the core, it uses pslibrary's PAW files with an added f projector. That projector was set by agreement with VASP, so a repeat in VASP isn't wholly independent. "}, "run_times": ["melt and quench of 2 cells with the learned potential PET-MAD, 64 runs (154 atoms): 2,827 to 5,290 s each on 4 vCPUs (AMD EPYC).", "r²SCAN relaxation in our DFT code, 128 runs (154 atoms): 116 to 854 s each on 16 vCPUs (AMD EPYC, Intel Xeon).", "HSE06 single point in our DFT code, 4 runs (154 atoms): 492 to 603 s each on 16 vCPUs (AMD EPYC)."]}